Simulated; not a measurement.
{"series": "Ru(dmpd)2* → Ru(dmpd)* + dmpd* (dmpd is 2,4-dimethylpentadienyl, C7H11) on Ru(0001)", "what_changes": "the layer that covers the face", "about": "These values are gathered from the members' own records, and the series may have further members that aren't given here. A pair of members is compared in the methods that have both. The methods disagree on it if two put it in opposite orders, each by more than any stated margin, and it's otherwise too close to tell if one is within that margin. Signs are counted likewise. A percentage is null where the mean size is within the margin. Agreement between methods doesn't show that they're right.", "quantities": [{"quantity": "the top above the free molecule, in eV", "methods_and_checks": ["Plane-wave PAW DFT. rev-vdW-DF2 made the structures and vibrations, from starts that learned potentials proposed, and r²SCAN+rVV10, optB88-vdW and RPBE are single points on those structures. optB88-vdW is close kin to rev-vdW-DF2, so their agreement shows little. RPBE has no dispersion, so it binds large fragments too weakly, to the slab and to each other. A star marks what is adsorbed. Energies are electronic, with no zero-point energy unless they say so. PET-MAD ran with D3 dispersion. A covered cell keeps its whole layer, and no barrier to getting through that is counted. Against 15 barriers of small molecules on Ru, Rh, Ir and NiAl, derived from measurements (three are those of functionals that match molecular beams, one of them RPBE), the mean absolute error was 0.41 eV (46% of the mean size) in rev-vdW-DF2, 0.50 (55%) in r²SCAN+rVV10, 0.35 (39%) in optB88-vdW and 0.16 (18%) in RPBE. On average rev-vdW-DF2 put the 7 from the gas 0.56 eV (77%) too low, the 5 splittings on the surface 0.29 eV (31%) too low and the 3 recombinations 0.28 eV (22%) too high. In rev-vdW-DF2, 29 differences between them of over 0.2 eV (0.87 on average) were 58% off, and 86% had the right sign. So rev-vdW-DF2 missed our pass mark (0.2 eV and 25%, with differences under 50% off and 85% right in sign). RPBE met it. Trends between faces are barely tested. No measured case had a halogen, a precursor or a large ligand, or was on Mo or a silicide. That check is of clean faces. Among spectators only two values were checked, water's binding among O on Ru and CO's barrier to burning among O on Rh (with 0.44 of a layer, against the measured 0.5), and the mean absolute error was 0.18 eV (20% of the mean size) in rev-vdW-DF2, 0.33 (37%) in r²SCAN+rVV10, 0.18 (21%) in optB88-vdW and 0.27 (30%) in RPBE. These are too few for a pass."], "members": [{"member": "dmpd*, 2 in the cell, or 1.3 a nm² (dmpd is 2,4-dimethylpentadienyl, C7H11)", "note": "The saddle's mode hardly changes the reacting Ru–C distance, so it's mainly another motion, such as a turn, a slide or an approach to the slab. Its own record lists doubts.", "rev-vdW-DF2": 0.12, "r²SCAN+rVV10": -0.2, "optB88-vdW": -0.03, "RPBE": 3.17}, {"member": "H*, 8 in the cell, or 5.0 a nm²", "note": "The saddle's mode hardly changes the reacting Ru–C distance, so it's mainly another motion, such as a turn, a slide or an approach to the slab. Its own record lists doubts.", "r²SCAN+rVV10": -0.85, "RPBE": 2.21}, {"member": "O*, 8 in the cell, or 5.0 a nm²", "note": "The reactants are still whole on both sides of this saddle, so it only changes how they're bound. Its own record lists doubts.", "rev-vdW-DF2": -0.68, "r²SCAN+rVV10": -1.15, "optB88-vdW": -0.66, "RPBE": 2.33}, {"member": "CO*, 12 in the cell, or 7.5 a nm²", "note": "The reactants are still whole on both sides of this saddle, so it only changes how they're bound. Its own record lists doubts.", "rev-vdW-DF2": -0.99, "r²SCAN+rVV10": -1.32, "optB88-vdW": -0.71, "RPBE": 3.4}, {"member": "NH*, 12 in the cell, or 7.5 a nm²", "note": "The saddle's mode hardly changes the reacting Ru–C distance, so it's mainly another motion, such as a turn, a slide or an approach to the slab. Its own record lists doubts. ", "r²SCAN+rVV10": 1.02, "optB88-vdW": 1.38, "RPBE": 4.51}, {"member": "O*, 12 in the cell, or 7.5 a nm²", "note": "The saddle's mode hardly changes the reacting Ru–C distance, so it's mainly another motion, such as a turn, a slide or an approach to the slab. Its own record lists doubts.", "rev-vdW-DF2": -0.29, "r²SCAN+rVV10": -0.76, "optB88-vdW": -0.33, "RPBE": 2.78}]}]}